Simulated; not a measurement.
{"formula": "MnH10As4O16", "space_group": "P-1", "property": "Bader charges", "method": {"name": "r²SCAN+U+rVV10 (U = 1.7 eV on Mn), with Bader's analysis of the density", "program": "our DFT code", "known_error": "In our tests on over 100 crystals, our DFT code's and VASP's mean charges of an element differed by 0.01 e in the median, and by about 0.3 e at most, in perchlorates, where our DFT code's match a calculation with all the electrons."}, "notes": ["Sites are numbered by element in the order of the structure's list, and are given only where an element's atoms differ by 0.05 e or more.", "A Bader charge is not an oxidation state: in a salt it's usually smaller, and in an alloy it also counts how the atoms share the space.", "Our own script averages the atoms' charges, and gives any maximum of the density on a bond between two like atoms of a non-metal or metalloid to those atoms.", "The remaining notes are on the crystal's structure and ground state.", "In our tests on oxides of divalent Mn or Ni, the gap in r²SCAN with a U was mostly too narrow, by up to 1.8 eV.", "r²SCAN+U+rVV10 can choose the wrong magnetic order, or give one to a crystal that really has none."], "structure": {"cell": {"a": 5.516, "b": 7.324, "c": 8.308, "alpha": 99.27, "beta": 99.06, "gamma": 92.28}, "sites": [["Mn", "1a", 0, 0, 0], ["H", "2i", 0.0028, 0.3597, 0.2497], ["H", "2i", 0.2199, 0.1398, 0.5715], ["H", "2i", 0.3452, 0.3274, 0.956], ["H", "2i", 0.3842, 0.9038, 0.2682], ["H", "2i", 0.4084, 0.415, 0.3629], ["As", "2i", 0.0384, 0.3289, 0.7434], ["As", "2i", 0.4244, 0.8288, 0.7722], ["O", "2i", 0.0963, 0.2309, 0.5522], ["O", "2i", 0.14, 0.8172, 0.8143], ["O", "2i", 0.1149, 0.4811, 0.2895], ["O", "2i", 0.1252, 0.8176, 0.177], ["O", "2i", 0.3089, 0.4097, 0.8705], ["O", "2i", 0.347, 0.1655, 0.0697], ["O", "2i", 0.4368, 0.6466, 0.6155], ["O", "2i", 0.4517, 0.0259, 0.6849]], "relaxed_in": "r²SCAN+U+rVV10 (U = 1.7 eV on Mn)", "starting_structure": "a calculated one from the Open Quantum Materials Database"}, "values": {"mean_charges_e": {"Mn": 1.62, "H": 0.66, "As": 2.85, "O": -1.23}, "charges_of_unlike_sites_e": {"O1": -1.18, "O2": -1.25, "O3": -1.23, "O4": -1.24, "O5": -1.2, "O6": -1.25, "O7": -1.2, "O8": -1.24}, "mean_basin_volumes_Å3": {"Mn": 9.8, "H": 1.5, "As": 7.9, "O": 16.9}}, "ground_state": {"method": "r²SCAN+U+rVV10", "program": "our DFT code", "energy_above_hull_meV_per_atom": 18, "magnetic_order": "antiferromagnetic"}, "run_times": {"this_property": ["Our DFT code, r²SCAN+U+rVV10 single point with Bader charges (62 atoms, 72 k-points, spin-polarised): 4.4 min on 16 vCPUs (Intel Xeon)."]}}